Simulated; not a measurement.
{"formula": "Bi3SbTe6", "space_group": "R-3m", "property": "point defect", "of": {"defect": "O on Te's site", "site": ["Te", "6c", 0, 0, 0.2126]}, "method": {"name": "r²SCAN+rVV10 supercell at one k-point, searched from several starting structures in PBEsol, corrected for its size, and set against HSE06's band edges, with the energies of the states that are stable or nearly so from a larger supercell of 120 atoms", "program": "VASP 6.6.1, with our DFT code for the band edges and the permittivity, and pydefect 0.10.1 for the correction", "known_error": "This sort of defect wasn't checked systematically, but donors' levels deeper than 0.1 eV were 0.4 eV from measured ones on average, and anion vacancies' 0.6 eV; formation energies were 0.5 eV off for Schottky and Frenkel pairs, nearly all in halides, and a like calculation of neutral oxygen vacancies was 0.8 eV off; those tests had no larger supercell."}, "notes": ["O₂ is taken as no richer than at 1000 K and 1 bar, and all else is at 0 K.", "The remaining notes are on the crystal's structure and ground state.", "The ground state's band edges weren't searched for again with spin–orbit coupling, so its gap with that may be too wide. The ground state's two gaps alone don't show whether spin–orbit coupling has inverted the bands.", "Without spin–orbit coupling, the gap in r²SCAN+rVV10 of a compound of Pb, Bi or Po can be far wider than the real one, as it is in PbTe and Bi₂Te₃.", "With spin–orbit coupling a gap in r²SCAN+rVV10 is usually too narrow, unless the bands are inverted, so it needn't be nearer the real one than the gap without."], "caution": "Some of these results are doubtful; see the notes after them.", "values": {"host_band_gap_eV": 0.71, "stable_charges": [0], "transition_levels": [], "formation_energy_with_fermi_level_at_valence_band_top_eV": {"0": 1.48, "-1": 2.38, "-2": 3.32}, "formation_energy_with_fermi_level_in_mid_gap_eV": 1.48, "growth_for_these_energies": {"favours_the_defect": "most", "chemical_potentials_from_elements_at_0_K_eV": {"O": -2.18, "Te": 0.0}, "in_equilibrium_with": ["solid Bi₂Te₃ from the Materials Project", "solid Sb₂O₃ from the Materials Project"]}}, "structure": {"cell": {"a": 8.737, "c": 31.327}, "sites": [["Bi", "18h", 0.1659, 0.8341, 0.7316], ["Sb", "6c", 0, 0, 0.3972], ["Te", "3a", 0, 0, 0], ["Te", "6c", 0, 0, 0.2126], ["Te", "9e", 0.5, 0, 0], ["Te", "18h", 0.162, 0.838, 0.5481]], "relaxed_in": "r²SCAN+rVV10", "starting_structure": "an ordered model of a disordered alloy, made by putting other elements into a structure from the Materials Project or the Crystallography Open Database and relaxing it with the learned potential PET-OMat"}, "ground_state": {"method": "r²SCAN+rVV10", "program": "our DFT code", "energy_above_hull_meV_per_atom": 0, "magnetic_order": "none"}, "notes_on_the_results": {"notes": ["Charges from +2 to −2 were calculated, in a supercell of 60 atoms whose images lie 11.6 Å apart. There, at one mean-value k-point, away from Γ, VASP relaxed 65 defect structures with PBEsol, and then, with r²SCAN+rVV10, the best at each charge that the defect held. A relaxation stops, often at its first step in the second functional, once it is predicted to gain under 4 meV more in the first or 8 meV in the second, and that gain is counted. One that runs out of steps may have up to 50 meV left. The size correction (after Kumagai and Oba) uses a static permittivity of 25 to 124 by axis. Each of three sites of Te had its own search through the charges. The numbers here are for the site Te2, on which the defect costs least in r²SCAN+rVV10, to within 0.1 eV, in mid-gap. Of the four sites that Te has, only three were calculated.", "Aligned by the mean electrostatic potential, HSE06's valence-band top lies 0.14 eV below r²SCAN+rVV10's, and its conduction-band bottom 0.03 eV above r²SCAN+rVV10's, whose gap is 0.55 eV with the supercell's settings. These values leave out spin–orbit coupling, which narrows the ground state's gap by 0.41 eV. Unless it is said below, a deep level stays put while those edges move, so its depth changes by that edge's shift.", "With r²SCAN+rVV10, VASP also relaxed the states that are stable or nearly so in a larger supercell, of 120 atoms whose images lie 16.9 Å apart, and corrected them likewise. That changed their energies by −0.07 eV at 0 and −0.04 eV at −1. The results include those changes, while the structures and any other state's energy are the first cell's. Counting from the valence-band top, the first cell alone gave no level in the gap.", "The defect is neutral at every Fermi level, with no level in the gap. No negative state was found to be stable in the gap (though the crossing (0/−1) lies only 0.18 eV inside the conduction band).", "At a charge of 0, it has 3 Bi at 2.31 Å, where Te had 3 Bi at 3.06 Å, and lies 1.3 Å off the site.", "The levels on the other sites are only for information, and are from r²SCAN+rVV10's energies in the first supercell, counted from HSE06's valence-band top. On Te3 it costs 0.06 eV more in mid-gap, and has (0/−2) unsettled at 0.55 eV. On Te1 it costs 0.21 eV more in mid-gap, and has (0/−2) unsettled at 0.55 eV. So a lower state on another site may have been missed.", "With the Fermi level at the valence-band top, the formation energy is 2.72 eV at a charge of +2 and 3.13 eV at +1. By these runs those charges are never stable, and in a larger cell the defect may not keep them.", "At a charge of −1 and −2, where it isn't stable, the last carriers may be the band's own, which only so small a cell holds near the defect. An electron that might trap itself beside it wasn't sought. Only the nearest neighbours are listed, so longer bonds may be left out. An element's sites are numbered in the order in which the structure lists them."]}, "run_times": {"this_property": ["Our DFT code, r²SCAN single point (20 atoms, 16 k-points): 9 s on 4 vCPUs (AMD EPYC).", "Our DFT code, r²SCAN single point (20 atoms, 108 k-points): 12 s on 16 vCPUs (AMD EPYC).", "Our DFT code, r²SCAN single point with band energies, 2 runs (20 atoms, 36 k-points): 12 s (bands at 14 k-points) and 15 s (bands at 39 k-points) on 16 vCPUs (AMD EPYC).", "Our DFT code, r²SCAN single point with band energies (20 atoms, 36 k-points, bands at 4 k-points): 22 s on 4 vCPUs (AMD EPYC).", "Our DFT code, HSE06 single point with band energies (20 atoms, 25 k-points, bands at 5 k-points): 4.0 min on 32 vCPUs (AMD EPYC).", "Our DFT code, r²SCAN DFPT Γ-point phonons, permittivity and Born charges with their ground state (20 atoms, 108 k-points, 108-point k-mesh for the density and further k-points of its own for the field's response): 15 min on 16 vCPUs (Intel Xeon).", "pydefect, finite-size charge corrections, 71 runs: 2 to 4 s each on 4 vCPUs, summing to 2.8 min.", "Its runs, timed or not, include those on the perfect crystal, and any on an element, but not those behind its hull of competing phases."]}}